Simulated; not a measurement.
{"formula": "Li2HgSnSe4", "space_group": "I-42m", "property": "spin–orbit splittings at the band edges", "method": {"name": "r²SCAN with spin–orbit coupling", "program": "dft", "known_error": "In our tests on 11 semiconductors with no atom heavier than tellurium, r²SCAN's split-off energies were typically 5% under the measured ones (in Carrier and Wei, arXiv:cond-mat/0403409), while its gaps are usually too narrow, and its spin splittings have had only one test against measurement (Sakano et al., arXiv:1205.3005)."}, "notes": ["The bands, and so the gap, were made self-consistent with spin–orbit coupling, with no atom moved.", "The remaining notes are on the crystal's structure and ground state.", "The gap in r²SCAN+rVV10 is typically 20 to 30% too narrow, by our tests.", "With spin–orbit coupling a gap in r²SCAN+rVV10 is usually too narrow, so it needn't be nearer the real one than the gap without."], "values": {"r²SCAN_gap_without_the_coupling_eV": 1.3, "r²SCAN_gap_with_the_coupling_eV": 1.18, "valence_top_at": "Γ", "conduction_bottom_at": "Γ", "valence_split_off_energy_eV": 0.36, "valence_spin_splitting_meV": 6, "valence_spin_splitting_coefficient_α_eV_Å": 0.26, "conduction_spin_splitting_meV": 0, "conduction_spin_splitting_coefficient_α_eV_Å": "under 0.05"}, "measured": ["Measured on Li2HgSnSe4 (Pmn21): band gap 1.93 eV (single crystal)."], "structure": {"cell": {"a": 5.92, "c": 11.741}, "sites": [["Li", "4d", 0, 0.5, 0.25], ["Hg", "2a", 0, 0, 0], ["Sn", "2b", 0, 0, 0.5], ["Se", "8i", 0.2397, 0.2397, 0.3675]], "relaxed_in": "r²SCAN+rVV10", "starting_structure": "a calculated one, made by putting other elements into a structure from the Materials Project or the Crystallography Open Database and relaxing it with the learned potential PET-OMat"}, "ground_state": {"method": "r²SCAN+rVV10", "program": "dft", "energy_above_hull_meV_per_atom": 0, "magnetic_order": "none"}, "notes_on_the_results": {"notes": ["Without the coupling, the valence edge at Γ has three levels within 130 meV. With it, the second pair of levels there lies 70 meV lower than the first, and the third 408 meV lower. That fits one threefold level which the crystal field has split, with a split-off energy of 356 meV, though the levels' orbitals weren't examined.", "Without the coupling, the conduction edge isn't a threefold level that lies clear of the other bands, so it gets no split-off energy.", "Spins at the valence edge: the band's two branches lie 5.6 meV apart. The edge lies 0.012 Å⁻¹ from Γ, where time reversal makes them meet, and under 1 meV higher than the band there. Near Γ they part by 2αk, with a linear coefficient α of 0.26 eV Å across [0 0 1] and next to nothing along it. The two branches carry next to no spin.", "Spins at the conduction edge: the band's two branches lie within 1 meV of each other. Near Γ they have no splitting that is linear in k, or one with a coefficient under 0.05 eV Å."]}, "run_times": {"this_property": ["r²SCAN single point, 2 runs (8 atoms): 7 s (75 k-points) and 24 s (200 k-points) on 4 vCPUs.", "r²SCAN single point with band energies, 2 runs (8 atoms, 75 k-points): 10 s (bands at 13 k-points) and 11 s (bands at 49 k-points) on 4 vCPUs.", "r²SCAN+SOC single point with band energies (8 atoms, 75 k-points, with a search for the band edges over many further k-points): 16 s on 16 vCPUs (AMD EPYC).", "Together these used 7.7 vCPU-minutes."]}}